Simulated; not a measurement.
{"step": "Co(CO)3(NO)* → Co(CO)3* + NO*", "covered_by": "CH3*, 4 in the cell, or 4.4 a nm²", "face": "CoAl(110)", "about": "Part of a network of reactions for the thermal atomic layer deposition of CoAl on itself. The slab was cut from the crystal at rev-vdW-DF2's lattice (a = 2.839 Å), and is 6.2 Å thick, with its lowest 50% of atoms held and Al and Co outermost. It's the face that NiAl and RhAl have lowest in rev-vdW-DF2, and its surface energy is 5% above that of CoAl's own lowest, (210), at the middle of the film's range of chemical potentials. In rev-vdW-DF2's tests of this slab with Cl, CO and an adatom, a finer k-mesh than the energies' moved an energy of adsorption by up to 0.02 eV (0.8%), a wider cell (where the site was the same) by 0.006 eV (0.3%), and more held layers by 0.04 eV (1.9%), where the percentages are of those energies' mean size. The clean slab has no moment in rev-vdW-DF2, but r²SCAN+rVV10 has a magnetic state that is 41 meV an atom lower, which isn't used.", "method": "Plane-wave PAW DFT in our DFT code. rev-vdW-DF2 made the structures and vibrations, from starts that learned potentials proposed, and r²SCAN+rVV10, optB88-vdW and RPBE are single points on those structures. optB88-vdW is close kin to rev-vdW-DF2, so their agreement shows little. RPBE has no dispersion, so it binds large fragments too weakly, to the slab and to each other. A star marks what is adsorbed. Energies are electronic, with no zero-point energy unless they say so. PET-MAD ran with D3 dispersion. The slab is Al32Co32, with its lowest 32 atoms held, in a cell of 0.91 nm² by 25 Å, with a dipole correction. Its k-mesh is 2×2 shifted for structures and 3×3 shifted for energies, which are extrapolated from a Gaussian smearing of 0.2 eV. Each energy had a search for lower electronic states. rev-vdW-DF2's also tested for a magnet, and the other methods have spin only where it found one. In a bond or a structure the slab's atoms are marked (s) and the layer's (l), and z is from the slab's highest atom under the layer alone. Atoms count as bonded within 1.22 times the sum of their covalent radii plus 0.1 Å, and hollows of different stacking aren't told apart. Wavenumbers are with the slab held still, so by the reduced mass the stretch of a bond to one of its atoms is too low, by up to about half where that atom is much the lighter. The layer is held still too, so the stretch of a heavy atom's bond to one of its light atoms can be several times too low. The layer's copies are spectators, and whatever the equation names is added to them. Every structure has that same count, which stay whole on the slab but are arranged anew, and its energy is taken against the layer alone, as its own search arranged it, which needn't be the lowest way. What is added can squeeze the spectators into the rest of a small cell, which can cost more than on a wide face at this coverage. Only a metal atom that is added, bare or in a complex, may bond to spectators, and not if one of its ligands is their like. Any other bond to one counts as another species, and so as another step. Whether such a layer would form, or last at a process's temperature, isn't tested here. Each reactant and product is at its lowest found, in a cell of its own with the whole layer. But Co(CO)3(NO)* was sought by landing the free molecule, so a lower form may lie behind a barrier. A path may pass through such a form, and the values still count from the given one.", "the_layer_alone_in_rev-vdW-DF2": {"copies_by_their_bonds": {"C to 1 Al and 2 Co": 4}}, "search": "The learned potential PET-MAD began 18 scans and 40 guesses with the bonds half made, tried tops in 80 further arrangements of the spectators, and refined the lowest. DFT tried 3 of its lowest paths, and a lower one may exist. Moves between sites, of the spectators too, are taken to be faster than the step.", "known_errors": ["Against 15 barriers of small molecules on Ru, Rh, Ir and NiAl, derived from measurements (three are those of functionals that match molecular beams, one of them RPBE), the mean absolute error was 0.41 eV (46% of the mean size) in rev-vdW-DF2, 0.50 (55%) in r²SCAN+rVV10, 0.35 (39%) in optB88-vdW and 0.16 (18%) in RPBE. On average rev-vdW-DF2 put the 7 from the gas 0.56 eV (77%) too low, the 5 splittings on the surface 0.29 eV (31%) too low and the 3 recombinations 0.28 eV (22%) too high. In rev-vdW-DF2, 29 differences between them of over 0.2 eV (0.87 on average) were 58% off, and 86% had the right sign. So rev-vdW-DF2 missed our pass mark (0.2 eV and 25%, with differences under 50% off and 85% right in sign). RPBE met it. Trends between faces are barely tested. No measured case had a halogen, a precursor or a large ligand, or was on Mo or a silicide.", "In all 26 whole reactions that were checked against tabulated enthalpies (of metal halides, carbonyls and RuO₄), all four methods put the way from the gaseous precursor to the film too far uphill, by a mean 1.6 to 1.9 eV a molecule (47% to 57% of the mean size). Their spread doesn't show this error, and how it's shared among the steps is unknown.", "That check is of clean faces. Among spectators only two values were checked, water's binding among O on Ru and CO's barrier to burning among O on Rh (with 0.44 of a layer, against the measured 0.5), and the mean absolute error was 0.18 eV (20% of the mean size) in rev-vdW-DF2, 0.33 (37%) in r²SCAN+rVV10, 0.18 (21%) in optB88-vdW and 0.27 (30%) in RPBE. These are too few for a pass.", "A lower arrangement may exist. A fragment that is no step's reactant has seldom had such a start.", "Of 161 random states and tops on covered faces, a search twice as long from another seed found one lower by over 0.1 eV for 29 (18%), by 1.12 eV at most, and only a higher one for 25. It found one for 1 of the 2 that had none.", "In 14 random cases with no spin in the narrower cells, VASP's r²SCAN+rVV10 gave the saddles' heights over their two ends within 0.008 eV of this program's on average (1.0% of their mean size), and 0.04 eV at worst."], "outcome": "The top is a saddle that was converged on DFT's forces, with a negative curvature along its mode. DFT relaxations from its two sides gave the structures before and after it. Those could stop at 0.05 eV/Å, so either may be a shelf and no true minimum.", "top_above_the_reactants_eV": {"covered": {"rev-vdW-DF2": 0.69, "r²SCAN+rVV10": 0.84, "optB88-vdW": 0.74, "RPBE": 0.62, "range": "0.22 eV, 30% of their mean size (0.15 eV without RPBE)"}, "clean": {"rev-vdW-DF2": 0.12, "r²SCAN+rVV10": 0.08, "optB88-vdW": 0.14, "RPBE": 0.07}}, "top_above_the_free_molecule_eV": {"covered": {"rev-vdW-DF2": -1.71, "r²SCAN+rVV10": -1.96, "optB88-vdW": -1.9, "RPBE": 0.2, "range": "2.16 eV, 150% of their mean size (0.25 eV without RPBE)", "signs": "differ, but only by RPBE's"}, "clean": {"rev-vdW-DF2": -2.73, "r²SCAN+rVV10": -3.12, "optB88-vdW": -2.73, "RPBE": -1.03}}, "rise_of_the_top_from_the_clean_face_eV": {"rev-vdW-DF2": 1.01, "r²SCAN+rVV10": 1.16, "optB88-vdW": 0.83, "RPBE": 1.23, "range": "0.40 eV, 38% of their mean size (0.33 eV without RPBE)", "signs": "agree"}, "entrance": {"about": "A rough estimate of what it costs to get through the layer. PET-MAD pressed the molecule through the layer onto the slab and lifted it off in several ways, and DFT relaxed only the highest point of the lowest one or two, with the height of its centre held and springs that keep its bonds from stretching far, which can raise it. A point whose layer then moved by over 0.8 Å is passed over, so the easiest way in may be lower. It lay 2.1 Å from the slab. That is no saddle, it includes any rearranging of the layer, and the factor has no entropy. The layer moved by up to 0.3 Å in that relaxation, so a point further in may lie higher.", "above_the_free_molecule_eV": {"rev-vdW-DF2": 0.4, "r²SCAN+rVV10": 0.35, "optB88-vdW": 0.22, "RPBE": 1.78, "range": "1.56 eV, 227% of their mean size (0.18 eV without RPBE)", "signs": "agree"}, "°C": [200, 300, 400], "log10_Boltzmann_factor": {"rev-vdW-DF2": [-4.2, -3.5, -3.0], "r²SCAN+rVV10": [-3.8, -3.1, -2.7], "optB88-vdW": [-2.3, -1.9, -1.7], "RPBE": [-19.0, -15.7, -13.3], "range": [16.7, 13.8, 11.6], "range_without_RPBE": [1.9, 1.6, 1.3]}}, "rates": {"about": "By transition-state theory, at kT/h over the highest in free energy of the top and the two sides, with no tunnelling, diffusion or count of equivalent paths. Where two fragments meet, a constant is per site, and is to be multiplied by both coverages. The adsorbate's atoms vibrate harmonically on a rigid slab, with imaginary modes and those under 50 cm⁻¹ raised to that, which understates the entropy of what is loosely bound. They leave out the layer's own vibrations and the entropy of its arrangements. The products apart have no energy here, so no rise to them is counted.", "°C": [200, 300, 400], "forward": {"rev-vdW-DF2_zero_point_change_to_the_top_eV": -0.04, "rev-vdW-DF2_prefactor_over_the_top_at_300_°C_per_s": "6.4e+12", "log10_rate_constant_per_s": {"rev-vdW-DF2": [5.9, 7.1, 8.0], "r²SCAN+rVV10": [4.2, 5.8, 6.8], "optB88-vdW": [5.3, 6.6, 7.6], "RPBE": [6.5, 7.7, 8.5], "range": [2.3, 1.9, 1.7], "range_without_RPBE": [1.7, 1.3, 1.2]}}, "from_the_gas": {"about": "Of an ideal gas that is trapped at every collision, and then either leaves or takes this step, on 15 sites a nm². It assumes a free way to where the path begins, which may be a ready hole in the layer, so the real chance may be orders of magnitude lower, as by the entrance's factor.", "collisions_per_site_and_s_at_10_Pa": [6100.0, 5600.0, 5100.0], "log10_chance_per_collision_if_the_way_in_is_free": {"rev-vdW-DF2": [0.0, 0.0, 0.0], "r²SCAN+rVV10": [0.0, 0.0, 0.0], "optB88-vdW": [0.0, 0.0, 0.0], "RPBE": [-8.7, -8.3, -8.0], "range": [8.7, 8.3, 8.0], "range_without_RPBE": [0.0, 0.0, 0.0]}}}, "in_rev-vdW-DF2": {"apart": {"Co(CO)3(NO)*": "Co to 1 Al and 2 Co; C to 1 Co; N to 2 Al and 1 Co; O to 1 Al and 1 Co"}, "along_the_path": {"before": {"eV_against_the_top_on_the_structures_mesh": -0.38, "parting_Co1–N8_Å": 1.97, "bonded": "Co to 1 Al and 2 Co; C to 1 Co; N to 1 Al and 1 Co; O to 1 Al and 1 Co"}, "top": {"eV_against_the_top_on_the_structures_mesh": 0.0, "parting_Co1–N8_Å": 2.71, "bonded": "Co to 2 Al and 2 Co; C to 1 Co; N to 1 Al and 2 Co; O to 1 Al and 1 Co"}, "after": {"eV_against_the_top_on_the_structures_mesh": 0.0, "parting_Co1–N8_Å": 2.86, "bonded": "Co to 2 Al and 2 Co; C to 1 Co; N to 2 Al and 2 Co; O to 1 Al and 1 Co"}}, "at_the_top": {"bonds_to_the_slab_Å": {"Co1–Co(s)": [2.37, 2.49], "Co1–Al(s)": [2.63, 2.84], "C2–Co(s)": [1.88], "N8–Co(s)": [1.81, 2.21], "N8–Al(s)": [1.93], "O9–Al(s)": [1.92], "O9–Co(s)": [1.97]}, "own_bonds_Å": {"Co1–C2": 1.88, "C2–O3": 1.19, "Co1–C4": 1.77, "C4–O5": 1.16, "Co1–C6": 1.76, "C6–O7": 1.16, "N8–O9": 1.4}, "bader_charge_e": -2.31, "bader_charges_e": {"Co1": 0.28, "C2": 0.66, "O3": -1.13, "C4": 0.88, "O5": -1.11, "C6": 0.85, "O7": -1.12, "N8": -0.79, "O9": -0.83}, "work_function_eV": {"the_layer_alone": 3.79, "with_it": 5.1}, "moment_of_the_cell_μB": 0.9, "wavenumbers_cm-1": "36 42 66 70 85 96 102 140 175 255 326 344 359 368 392 406 452 455 491 500 518 532 539 864 1732 1938 1972", "to_the_nearest_spectators_Å": ["O3–H(l) 2.20", "O9–H(l) 2.25", "O7–H(l) 2.44"], "structure_Å": "Co1 0.00 0.00 1.91; C2 0.85 1.68 1.89; O3 1.18 2.40 2.78; C4 -1.32 0.23 3.06; O5 -2.13 0.32 3.88; C6 1.14 -0.82 2.97; O7 1.85 -1.30 3.75; N8 -1.26 -2.20 0.94; O9 -2.59 -2.18 1.39; Al(s) -1.72 1.35 0.09; Al(s) 1.63 -0.95 0.08; Co(s) 0.76 1.44 0.03; Co(s) -0.79 -0.85 -0.16; Al(s) -0.02 -3.39 0.05; Co(s) -2.70 -3.60 0.04; Al(s) -3.32 -1.00 0.05; H(l) 2.62 3.65 1.69; H(l) -3.99 -0.64 2.25; H(l) 2.55 -3.14 2.31"}}, "notes": ["The clean face's top is no saddle."], "doubts": ["Some of these results are doubtful; see the notes after them."], "notes_on_the_results": {"doubts": ["In rev-vdW-DF2 3 of 6 starts of Co(CO)3(NO)* on the clean face didn't stay as they were. The lowest of those became CoN(CO)3* + O*, 1.91 eV below the given state, which may be short-lived.", "On a rigid slab the saddle has no imaginary mode, so its lowest one is left out of the rates.", "The top has a moment, but r²SCAN+rVV10 would make the whole slab a magnet. So that method ran without spin, and its energy includes rev-vdW-DF2's change with spin, of -0.03 eV.", "The clean face's top had the program's warning on its electronic state: unconfirmed nonmagnetic state."]}, "run_times": ["a search for a fragment's layers with the learned potential PET-MAD (116 atoms): 4,839 s on 16 vCPUs (AMD EPYC).", "anneals by molecular dynamics, and relaxations with a learned potential, and not DFT (80 atoms): 53 s on one shared H100.", "relaxations with a learned potential, and not DFT (80 atoms): 2 s on one shared H100.", "rev-vdW-DF2 relaxation of a slab in our DFT code, 5 runs (80 atoms): 44 to 75 s each on 16 vCPUs (AMD EPYC).", "rev-vdW-DF2 single point on a slab in our DFT code, with a search for lower electronic states, 5 runs (80 to 89 atoms): 17 to 713 s each on 16 vCPUs (AMD EPYC, Intel Xeon).", "a search for a fragment's poses with the learned potential PET-MAD (73 atoms): 1,857 s on 16 vCPUs (AMD EPYC).", "a search for a step's saddles with the learned potential PET-MAD, 2 runs (73 to 89 atoms): 1,372 to 2,786 s each on 16 vCPUs (AMD EPYC, Intel Xeon).", "a search for a fragment's poses among spectators with the learned potential PET-MAD (89 atoms): 782 s on 16 vCPUs (Intel Xeon).", "rev-vdW-DF2 search for a saddle and its ends in our DFT code, with the learned potential PET-MAD choosing the steps (89 atoms): 2,799 s on 16 vCPUs (AMD EPYC).", "r²SCAN+rVV10 single point on a slab in our DFT code, with a search for lower electronic states, 2 runs (80 to 89 atoms): 93 to 278 s each on 16 vCPUs (AMD EPYC, Intel Xeon).", "optB88-vdW single point on a slab in our DFT code, with a search for lower electronic states, 2 runs (80 to 89 atoms): 36 to 544 s each on 16 vCPUs (AMD EPYC, Intel Xeon).", "RPBE single point on a slab in our DFT code, with a search for lower electronic states, 2 runs (80 to 89 atoms): 65 to 296 s each on 16 vCPUs (AMD EPYC, Intel Xeon).", "rev-vdW-DF2 force constants of an adsorbate by finite differences in our DFT code, 2 runs (89 atoms): 642 to 1,851 s each on 16 vCPUs (Intel Xeon)."]}